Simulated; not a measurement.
{"formula": "RbBi(SCN)4", "space_group": "P2_12_12", "property": "relaxed structure and formation energy", "method": {"name": "r²SCAN", "program": "dft", "known_error": "On compounds other than oxides and halides in our tests, it missed measured formation enthalpies by 0.06 eV per atom and volumes by 1.6% on average. Its competing phases and elements may have used one too. Put on one zero, their energies agreed within 0.13 meV per atom in nine of ten, but about one magnetic run in fifty ended in another state."}, "notes": ["The values with spin–orbit coupling rest on a further run, with no atom moved. All the others leave it out. In our tests on four compounds of Pb, formation energies lay 0.12 eV per atom below measured enthalpies on average without the coupling, and 0.03 below with it.", "The hull is built from a list of measured and predicted phases of these elements, in the same method. Most of those were relaxed by a learned potential and then loosely by DFT, which in a few left the potential's cell as it was.", "Without spin–orbit coupling, which lowers free atoms of Tl, Pb, Bi and Po, the cohesive energy is too high.", "A label such as C1 counts that element's sites, in the structure's order.", "Our list of phases has no other structure of this formula, so none was compared.", "Without spin–orbit coupling, the gap in r²SCAN of a compound of Pb, Bi or Po can be far wider than the real one, as it is in PbTe and Bi₂Te₃.", "With spin–orbit coupling a gap in r²SCAN is usually too narrow, so it needn't be nearer the real one than the gap without."], "caution": "Some of these results are doubtful; see the notes after them.", "structure": {"cell": {"a": 7.886, "b": 11.153, "c": 6.583}, "sites": [["Rb", "2a", 0, 0, 0.1547], ["Bi", "2b", 0, 0.5, 0.5347], ["C", "4c", 0.0427, 0.3657, 0.9444], ["C", "4c", 0.196, 0.7562, 0.614], ["N", "4c", 0.1263, 0.4001, 0.8056], ["N", "4c", 0.2161, 0.6516, 0.598], ["S", "4c", 0.0744, 0.6796, 0.1275], ["S", "4c", 0.1645, 0.8987, 0.6387]], "relaxed_in": "r²SCAN", "before_relaxation": {"source": "a measured one from the Crystallography Open Database", "space_group": "P2_12_12", "cell": {"a": 7.65, "b": 11.24, "c": 6.52}, "sites": [["Rb", "2a", 0, 0, 0.1833], ["Bi", "2b", 0, 0.5, 0.4142], ["C", "4c", 0.0239, 0.362, 0.9233], ["C", "4c", 0.2032, 0.7552, 0.6258], ["N", "4c", 0.1363, 0.3908, 0.8069], ["N", "4c", 0.2343, 0.6584, 0.5775], ["S", "4c", 0.1012, 0.6598, 0.1277], ["S", "4c", 0.1632, 0.899, 0.6688]]}}, "values": {"formation_energy_eV_per_atom": -0.016, "energy_above_hull_meV_per_atom": 250, "cohesive_energy_eV_per_atom": 4.62, "band_gap_eV": 3.01, "gap_is_direct": false, "least_direct_gap_eV": 3.06, "density_g_per_cm3": 3.02, "volume_Å3_per_atom": 20.68, "magnetic_order": "none", "formation_energy_with_spin_orbit_eV_per_atom": 0.016, "band_gap_with_spin_orbit_eV": 2.27, "least_direct_gap_with_spin_orbit_eV": 2.32, "dimensions_of_bonding": 3, "is_polar": false, "nearest_neighbours_Å": {"C–N": 1.18, "C–S": 1.6, "Bi–N": 2.33, "Rb–N": 3.16}, "neighbours": {"Rb": "4 N (2 at 3.16 and 2 at 3.24 Å) and 6 S (2 at 3.62, 2 at 3.63 and 2 at 3.81 Å) [2 more S at 4.33 Å]", "Bi": "4 N (2 at 2.33 and 2 at 2.44 Å) and 2 S at 3.09 Å [2 more S at 3.40 Å]", "C1 and C2": "1 N at 1.18 to 1.19 Å and 1 S at 1.60 to 1.62 Å (N–C–S 178 to 179°)", "N1 and N2": "1 C at 1.18 to 1.19 Å, 1 Bi at 2.33 to 2.44 Å (C–N–Bi 120 to 127°) and 1 Rb at 3.16 to 3.24 Å", "S1": "1 C at 1.60 Å and 1 Rb at 3.63 Å", "S2": "1 C at 1.62 Å, 1 Bi at 3.09 Å (C–S–Bi 101°) and 2 Rb at 3.62 and 3.81 Å"}, "shortest_distances_of_other_pairs_Å": {"Bi–C": 3.1, "Rb–C": 3.96}, "lowest_mixture_of_other_formulas": [{"formula": "N2", "space_group": "Pa-3", "share_of_atoms": 0.286, "formation_energy_eV_per_atom": -0.016, "structure_is_from": "the Materials Project"}, {"formula": "C", "share_of_atoms": 0.286}, {"formula": "RbBi3S5", "space_group": "C2/m", "share_of_atoms": 0.214, "formation_energy_eV_per_atom": -0.66, "structure_is_by_analogy": true}, {"formula": "RbS3", "space_group": "P2_1/c", "share_of_atoms": 0.191, "formation_energy_eV_per_atom": -0.633, "structure_is_by_analogy": true}, {"formula": "S", "share_of_atoms": 0.024}], "energy_above_that_mixture_meV_per_atom": 250}, "measured": ["The calculation began from the structure of COD 2106506 (Acta Crystallographica B 32, 2319, 1976).", "Measured: volume 20.02 Å³/atom (diffraction)."], "notes_on_the_results": {"notes": ["DFT reaches this structure both by itself and after a learned potential has taken the relaxation's first steps. No distortion of lower symmetry was looked for, except any that an order of spins or orbitals brings, so the crystal may be unstable against one.", "The crystal's relaxation moved far from the starting structure.", "The formation energy is relative to bcc Rb, rhombohedral Bi, graphite, N₂ molecules and orthorhombic S₈.", "No moments survive from a start with parallel spins.", "The band gap is indirect, from a point near k = (0.39, 0, 0.5) to the zone-boundary point k = (0.5, 0.5, 0.5). At their nearest, the two edges' k-points lie 0.30 Å⁻¹ apart. The least direct gap lies at a point near k = (0.33, 0, 0.5). Here k is in the reciprocal axes of the conventional cell."]}, "run_times": {"relaxation_and_ground_state": ["The learned potential PET-MAD, first guess at the structure, which DFT may not use (28 atoms): 18 s on 4 vCPUs (AMD EPYC).", "r²SCAN single point, 3 runs (28 atoms): from 17 s (12 k-points) to 49 s (18 k-points, spin-polarised) on 4 vCPUs (AMD EPYC), summing to 1.8 min.", "r²SCAN single point (28 atoms, 72 k-points): 17 s on 16 vCPUs (AMD EPYC).", "r²SCAN relaxation, 2 runs (28 atoms, 18 k-points): 25 s (9 steps) and 27 s (8 steps) on 16 vCPUs (AMD EPYC).", "r²SCAN single point with band energies, 3 runs (28 atoms, 18 k-points): from 13 s (bands at 27 k-points) to 26 s (bands at 56 k-points) on 16 vCPUs (AMD EPYC), summing to 59 s.", "r²SCAN+SOC single point with band energies, 2 runs (28 atoms, 12 k-points): 36 s (bands at 14 k-points) and 36 s (with a search for the band edges over many further k-points) on 16 vCPUs (AMD EPYC).", "Together these used 62 vCPU-minutes."]}}